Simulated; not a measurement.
{"material": "Hf0.5Zr0.5O2 with Ge on 6.25% of the cation sites, as a (001) film at +1% biaxial strain", "wanted": "its permittivity, stiffness and piezoelectric constants", "series": ["Hf0.5Zr0.5O2 with 2 X on cation sites, in a cell of 32 formula units, as a (001) film at +1% strain: the element X changes", "Hf0.5Zr0.5O2 with 2 Ge on cation sites, in a cell of 32 formula units, as a (001) film: the strain changes", "Fluorite oxides with 2 Ge on cation sites, in a cell of 32 formula units, as a (001) film at +1% strain: the host changes"], "method": "Plane-wave PAW DFT in our DFT code, at 0 K, in a neutral periodic cell of 32 formula units, Hf15Zr15Ge2O64, with a smooth cutoff centred at 570 eV (510 in HSE06). Structures were searched with the learned potential PET-MAD, and relaxed on the forces of r²SCAN+rVV10. The cations are in one fixed quasi-random arrangement. The search for the tetragonal phase leans against forms in which Hf and Zr lose their eighth bond, so such a form can lie lower. The film is a bulk cell with no surfaces, whose plane is held at this strain from the same composition's stress-free polar phase (positive is tensile). It can stretch and shear out of that plane. The other phases are clamped to that plane, each in the lowest of the orientations that fit it best. One that wasn't found may last in an orientation that fits less well. Values in r²SCAN, PBEsol and LDA are each relaxed again in that functional, on its own lattice. Gaps are between the last filled and the first empty level on four k-points that include Γ, after a search for lower electronic states, and HSE06's are on the r²SCAN+rVV10 structures. Optical permittivities and Born charges are by perturbation theory, on k-points that our DFT code refines. The ions' harmonic response, the stiffness and the Berry phases are by finite differences on the k-point (¼, ¼, ¼).", "definitions": "Permittivities are relative and at fixed strain, stiffnesses are at fixed field, and piezoelectric constants are the proper ones. All are those of one domain, with no part from moving walls, hopping defects or a change of phase. Axes 1, 2 and 3 are x, y and z, which lie along or near each cell's a, b and c. In the polar phase a is the long axis, and c points along the polarisation as counted from the fluorite structure. The tetragonal phase has a cell like the fluorite's, and its fourfold axis is that of its largest shift, which is usually a. d33f is along the normal of the film, with the plane across it clamped. A mean is a third of the trace. Stiffnesses are the slopes of the stress in the strained state, and C13 is that of σ3. The effective polar frequency is that at which one vibration with all the Born charges' strength would give the ions' part of the permittivity. The shifts are means along axis 3, for a field or a strain along it, and linearity is tested only there. Coordinations are Hoppe's effective ones.", "known_errors": ["Mean errors of r²SCAN+rVV10 against measurements at room temperature, with marks that were set beforehand: monoclinic and polar fluorites' static permittivity, 17% on 4 values (mark 25%); bulk yttria-stabilised zirconia's static permittivity, 21% on 4 values (mark 20%) and 44% on 1 change with doping, which misses; doped tetragonal and cubic films' static permittivity, 41% on 6 values (mark 25%), which misses; yttria-stabilised zirconia's optical permittivity, 9% on 1 value (mark 10%).", "For HfO2 and its alloys alone, the sizes were off by these amounts: static permittivity −31 to +145% (8 values).", "For ZrO2 and its alloys alone, the sizes were off by these amounts: static permittivity −11 to +27% (6 values); optical permittivity +9% (1 value).", "Laboratories differ by up to about half on these permittivities. Stiffnesses, piezoelectric constants, strained films and uncompensated vacancies weren't checked against measurements.", "Against denser k-meshes, in one or two doped cells, the semilocal permittivities, stiffnesses and e33 moved by 0.2% at most, and the shears' e by under 2%, but the one k-point splits tetragonal HfO2's two equal principal values by up to 6%.", "In 16 polar cells VASP, along our DFT code's patterns of shifts, differed on average by 2.9% in the ions' part of ε33, 3.7% in e33 and 0.6% in C33.", "In 3 doped hafnias, the standard deviation between two or three quasi-random arrangements was 0 to 2% in the monoclinic phase's mean static permittivity, 1 to 5% in the polar one's, 18 to 39% in the tetragonal one's and 7 to 43% in e33.", "In 5 doped zirconias, the standard deviation between two or three quasi-random arrangements was 0 to 1% in the monoclinic phase's mean static permittivity, 1 to 10% in the polar one's, 2 to 7% in the tetragonal one's and 3 to 32% in e33."], "doubts": ["Some of these results are doubtful; see the notes after them."], "phases": {"polar orthorhombic (Pca2₁)": {"mean_static_permittivity": {"r²SCAN+rVV10": 25.7, "r²SCAN": 27.3, "PBEsol": 27.0, "LDA": 24.9}, "static_permittivity_normal_to_the_film": {"r²SCAN+rVV10": 27.8, "r²SCAN": 29.7, "PBEsol": 28.6, "LDA": 26.3}, "static_permittivity_11_22_33": {"r²SCAN+rVV10": [19.9, 29.5, 27.8], "r²SCAN": [20.2, 31.9, 29.7], "PBEsol": [21.2, 31.2, 28.6], "LDA": [20.1, 28.2, 26.3]}, "mean_optical_permittivity": {"r²SCAN+rVV10": 4.83, "r²SCAN": 4.8, "PBEsol": 5.27, "LDA": 5.28}, "e33_C_per_m2": {"r²SCAN+rVV10": -2.06, "r²SCAN": -2.17, "PBEsol": -1.95, "LDA": -2.0}, "e31_C_per_m2": {"r²SCAN+rVV10": -2.92, "r²SCAN": -3.46, "PBEsol": -2.84, "LDA": -2.33}, "e32_C_per_m2": {"r²SCAN+rVV10": -1.86, "r²SCAN": -1.88, "PBEsol": -1.85, "LDA": -1.8}, "e15_C_per_m2": {"r²SCAN+rVV10": -0.57, "r²SCAN": -0.68, "PBEsol": -0.57, "LDA": -0.44}, "e24_C_per_m2": {"r²SCAN+rVV10": 0.73, "r²SCAN": 0.68, "PBEsol": 0.74, "LDA": 0.79}, "d33f_pm_per_V": {"r²SCAN+rVV10": -5.61, "r²SCAN": -6.12, "PBEsol": -5.54, "LDA": -5.39}, "C11_C22_C33_GPa": {"r²SCAN+rVV10": [259, 374, 371], "r²SCAN": [210, 367, 361], "PBEsol": [254, 358, 357], "LDA": [308, 379, 373]}, "C23_C13_C12_GPa": {"r²SCAN+rVV10": [127, 76, 93], "r²SCAN": [123, 54, 78], "PBEsol": [124, 80, 92], "LDA": [132, 103, 113]}, "C44_C55_C66_GPa": {"r²SCAN+rVV10": [82, 53, 95], "r²SCAN": [80, 36, 85], "PBEsol": [78, 50, 92], "LDA": [83, 67, 106]}, "gap_eV": {"r²SCAN+rVV10": 4.44, "r²SCAN": 4.48, "PBEsol": 3.79, "LDA": 3.78, "HSE06": 5.59}, "lattice_constants_A": {"r²SCAN+rVV10": [5.33, 5.068, 5.023], "r²SCAN": [5.355, 5.079, 5.039], "PBEsol": [5.32, 5.064, 5.016], "LDA": [5.266, 5.027, 4.971]}, "what_explains_them_in_r²SCAN+rVV10": {"angles_deg": [90.5, 89.8, 90.0], "volume_per_cation_site_A3": 33.92, "density_g_per_cm3": 7.978, "by_element": {"Ge": {"coordination": 5.5, "bond_A": 1.917, "bader_charge_e": 2.51, "mean_born_charge_e": 4.43, "shift_against_O_pm_per_MV_per_cm": 0.61, "shift_against_O_pm_per_percent_of_strain": -0.4}, "Hf": {"coordination": 6.3, "bond_A": 2.121, "bader_charge_e": 2.73, "mean_born_charge_e": 5.24, "shift_against_O_pm_per_MV_per_cm": 1.0, "shift_against_O_pm_per_percent_of_strain": -1.39}, "Zr": {"coordination": 6.5, "bond_A": 2.142, "bader_charge_e": 2.69, "mean_born_charge_e": 5.31, "shift_against_O_pm_per_MV_per_cm": 1.01, "shift_against_O_pm_per_percent_of_strain": -1.48}, "O": {"coordination": 3.2, "bond_A": 2.113, "bader_charge_e": -1.35, "mean_born_charge_e": -2.61}}, "mean_stress_in_the_plane_GPa": 3.9, "anions'_mean_polar_shift_A": 0.225, "effective_polar_frequency_per_cm": 284, "ions'_part_of_the_permittivity_33": {"linear": 23.0, "between fields of ±1 MV/cm": 23.1}, "with_the_ions_clamped": {"e33_C_per_m2": 0.54, "C33_GPa": 436}, "ions'_part_of_e33_C_per_m2": {"linear": -2.6, "between strains of ±0.5%": -2.6}}}, "tetragonal (P4₂/nmc)": {"orientation": "It has its fourfold axis in the film's plane.", "mean_static_permittivity": {"r²SCAN+rVV10": 33.4, "r²SCAN": 28.1, "PBEsol": 26.8, "LDA": 30.8}, "static_permittivity_normal_to_the_film": {"r²SCAN+rVV10": 39.8, "r²SCAN": 34.3, "PBEsol": 32.3, "LDA": 36.3}, "static_permittivity's_principal_values": {"r²SCAN+rVV10": [18.8, 32.4, 49.0], "r²SCAN": [18.2, 29.8, 36.3], "PBEsol": [18.9, 29.1, 32.3], "LDA": [19.5, 31.6, 41.4]}, "mean_optical_permittivity": {"r²SCAN+rVV10": 4.79, "r²SCAN": 4.75, "PBEsol": 5.19, "LDA": 5.21}, "gap_eV": {"r²SCAN+rVV10": 4.8, "r²SCAN": 4.8, "PBEsol": 4.23, "LDA": 4.23, "HSE06": 5.96}, "lattice_constants_A": {"r²SCAN+rVV10": [5.33, 5.068, 5.038], "r²SCAN": [5.355, 5.079, 5.055], "PBEsol": [5.32, 5.064, 5.04], "LDA": [5.266, 5.027, 4.991]}, "share_of_Hf_and_Zr_with_eight_bonds_of_those_that_vacancies_allow": {"r²SCAN+rVV10": 0.43, "r²SCAN": 0.27, "PBEsol": 0.27, "LDA": 0.47}, "what_explains_them_in_r²SCAN+rVV10": {"angles_deg": [90.0, 86.1, 90.0], "volume_per_cation_site_A3": 33.95, "density_g_per_cm3": 7.972, "by_element": {"Ge": {"coordination": 4.0, "bond_A": 1.784, "bader_charge_e": 2.51, "mean_born_charge_e": 3.95, "shift_against_O_pm_per_MV_per_cm": 1.73}, "Hf": {"coordination": 6.1, "bond_A": 2.112, "bader_charge_e": 2.73, "mean_born_charge_e": 5.21, "shift_against_O_pm_per_MV_per_cm": 1.31}, "Zr": {"coordination": 6.4, "bond_A": 2.141, "bader_charge_e": 2.69, "mean_born_charge_e": 5.3, "shift_against_O_pm_per_MV_per_cm": 1.77}, "O": {"coordination": 2.9, "bond_A": 2.094, "bader_charge_e": -1.35, "mean_born_charge_e": -2.59}}, "mean_stress_in_the_plane_GPa": 2.7, "anions'_mean_tetragonal_shift_along_a_b_c_A": [0.35, 0.0, 0.03], "effective_polar_frequency_per_cm": 239, "ions'_part_of_the_permittivity_33": {"linear": 34.9, "between fields of ±1 MV/cm": 36.9}}}, "monoclinic (P2₁/c)": {"orientation": "It has its long axis (when stress-free) in the film's plane and its twofold axis in the film's plane.", "mean_static_permittivity": {"r²SCAN+rVV10": 18.5, "r²SCAN": 19.0, "PBEsol": 19.2, "LDA": 18.2}, "static_permittivity_normal_to_the_film": {"r²SCAN+rVV10": 21.4, "r²SCAN": 21.9, "PBEsol": 22.3, "LDA": 21.1}, "static_permittivity's_principal_values": {"r²SCAN+rVV10": [15.5, 18.5, 21.4], "r²SCAN": [16.0, 19.0, 21.9], "PBEsol": [16.2, 19.1, 22.3], "LDA": [15.3, 18.1, 21.1]}, "mean_optical_permittivity": {"r²SCAN+rVV10": 4.69, "r²SCAN": 4.67, "PBEsol": 5.1, "LDA": 5.1}, "gap_eV": {"r²SCAN+rVV10": 4.23, "r²SCAN": 4.25, "PBEsol": 3.54, "LDA": 3.53, "HSE06": 5.34}, "lattice_constants_A": {"r²SCAN+rVV10": [5.33, 5.068, 5.136], "r²SCAN": [5.355, 5.079, 5.145], "PBEsol": [5.32, 5.064, 5.136], "LDA": [5.266, 5.027, 5.098]}, "what_explains_them_in_r²SCAN+rVV10": {"angles_deg": [89.9, 98.8, 90.0], "volume_per_cation_site_A3": 34.27, "density_g_per_cm3": 7.895, "by_element": {"Ge": {"coordination": 5.6, "bond_A": 1.921, "bader_charge_e": 2.53, "mean_born_charge_e": 4.44, "shift_against_O_pm_per_MV_per_cm": 0.56}, "Hf": {"coordination": 6.6, "bond_A": 2.116, "bader_charge_e": 2.72, "mean_born_charge_e": 5.16, "shift_against_O_pm_per_MV_per_cm": 0.63}, "Zr": {"coordination": 6.5, "bond_A": 2.124, "bader_charge_e": 2.69, "mean_born_charge_e": 5.26, "shift_against_O_pm_per_MV_per_cm": 0.66}, "O": {"coordination": 3.3, "bond_A": 2.106, "bader_charge_e": -1.35, "mean_born_charge_e": -2.58}}, "mean_stress_in_the_plane_GPa": -2.6, "effective_polar_frequency_per_cm": 347, "ions'_part_of_the_permittivity_33": {"linear": 16.6, "between fields of ±1 MV/cm": 16.6}}}}, "changes": {"from": "Hf0.5Zr0.5O2 with Ge on 6.25% of the cation sites, as a (001) film at 0% biaxial strain", "the polar phase's static permittivity normal to the film": {"r²SCAN+rVV10": 1.1, "r²SCAN": 1.5, "PBEsol": 1.2, "LDA": 1.0, "methods_agree_on_the_sign": "yes"}, "the polar phase's e33, in C/m²": {"r²SCAN+rVV10": -0.29, "r²SCAN": -0.41, "PBEsol": -0.29, "LDA": -0.24, "methods_agree_on_the_sign": "yes"}, "the polar phase's d33 with its plane clamped, in pm/V": {"r²SCAN+rVV10": -1.06, "r²SCAN": -1.54, "PBEsol": -1.11, "LDA": -0.89, "methods_agree_on_the_sign": "yes"}, "the tetragonal phase's static permittivity normal to the film, with its fourfold axis in the film's plane": {"r²SCAN+rVV10": -6.5, "r²SCAN": -34.1, "PBEsol": -11.9, "LDA": -4.8, "methods_agree_on_the_sign": "yes", "note": "In at least one method the other case's tetragonal cell is far from its pure phase."}}, "r²SCAN+rVV10_structure_of_the_polar_phase": {"cell_A": [[10.661, 0.0, 0.0], [0.0, 10.136, 0.0], [0.028, -0.091, 10.045]], "fractional_positions": {"Ge": "0.9700 0.0072 0.9919; 0.7801 0.5024 0.7345", "Hf": "0.9828 0.9907 0.5010; 0.0210 0.7624 0.2481; 0.9913 0.4963 0.4977; 0.0148 0.2543 0.7431; 0.7357 0.7592 0.4978; 0.7392 0.2632 0.5090; 0.5103 0.7483 0.7457; 0.5205 0.7548 0.2496; 0.4768 0.4875 0.0053; 0.4822 0.4965 0.5006; 0.5120 0.2575 0.7516; 0.2734 0.9901 0.2521; 0.2364 0.7549 0.0036; 0.2327 0.7603 0.5046; 0.2316 0.2490 0.0002", "Zr": "0.0117 0.7658 0.7592; 0.9789 0.4930 0.9971; 0.0146 0.2524 0.2484; 0.7609 0.9914 0.7513; 0.7697 0.9955 0.2437; 0.7324 0.7424 0.9881; 0.7689 0.4914 0.2568; 0.7292 0.2636 0.9985; 0.4908 0.9910 0.9996; 0.4878 0.9911 0.5031; 0.5197 0.2583 0.2580; 0.2646 0.9930 0.7571; 0.2596 0.4940 0.7516; 0.2622 0.4888 0.2522; 0.2383 0.2537 0.4988", "O": "0.8565 0.8621 0.8768; 0.8852 0.8570 0.6232; 0.8635 0.8561 0.3696; 0.9199 0.8856 0.1216; 0.9218 0.5981 0.8204; 0.8172 0.5914 0.5757; 0.9345 0.5950 0.3277; 0.8209 0.5983 0.0838; 0.8347 0.3810 0.8674; 0.8941 0.3665 0.6265; 0.8667 0.3563 0.3771; 0.8870 0.3553 0.1200; 0.9309 0.0971 0.8339; 0.8242 0.0997 0.5843; 0.9335 0.0927 0.3302; 0.8213 0.0942 0.0663; 0.6065 0.8762 0.8705; 0.6374 0.8925 0.6229; 0.6148 0.8921 0.3729; 0.6532 0.8798 0.1212; 0.6808 0.6333 0.8137; 0.5684 0.6607 0.5684; 0.6827 0.6557 0.3260; 0.5673 0.6514 0.0719; 0.5861 0.3681 0.8961; 0.6538 0.3976 0.6501; 0.6165 0.3923 0.3909; 0.6368 0.3935 0.1358; 0.6749 0.1487 0.8293; 0.5729 0.1625 0.5748; 0.6887 0.1593 0.3300; 0.5746 0.1484 0.0878; 0.3569 0.8566 0.8780; 0.3866 0.8567 0.6287; 0.3653 0.8546 0.3782; 0.4036 0.8607 0.1272; 0.4267 0.5917 0.8287; 0.3201 0.5968 0.5776; 0.4339 0.5899 0.3228; 0.3145 0.5908 0.0784; 0.3463 0.3600 0.8777; 0.3925 0.3621 0.6279; 0.3644 0.3597 0.3787; 0.3866 0.3511 0.1281; 0.4305 0.0936 0.8274; 0.3211 0.0918 0.5781; 0.4344 0.0935 0.3298; 0.3195 0.0882 0.0733; 0.0975 0.9027 0.9000; 0.1348 0.8931 0.6369; 0.1141 0.8927 0.3854; 0.1645 0.8662 0.1479; 0.1744 0.6614 0.8277; 0.0698 0.6580 0.5807; 0.1806 0.6528 0.3336; 0.0670 0.6519 0.0753; 0.0982 0.3888 0.8713; 0.1410 0.3896 0.6223; 0.1132 0.3890 0.3737; 0.1366 0.3816 0.1227; 0.1800 0.1603 0.8197; 0.0705 0.1546 0.5726; 0.1842 0.1559 0.3206; 0.0658 0.1371 0.0702"}}, "notes_on_the_results": {"doubts": ["The polar phase's softest strain has a modulus of 51 GPa in r²SCAN+rVV10, 34 GPa in r²SCAN, 49 GPa in PBEsol and 65 GPa in LDA, so the constants d that involve it are uncertain.", "In every method the tetragonal cell has distorted with the cell's own period, and only 27 to 47% of the Hf and Zr that could have eight bonds keep them. That can halve its permittivity."]}, "run_times": ["one phase's search with PET-MAD, and its r²SCAN+rVV10 relaxations in our DFT code, 3 runs (96 atoms): 207 to 269 s each on 4 vCPUs (AMD EPYC).", "one phase's search with PET-MAD, and its r²SCAN+rVV10 relaxations in our DFT code, 3 runs (96 atoms): 261 to 328 s each on 8 vCPUs (AMD EPYC).", "one phase's r²SCAN+rVV10 relaxations in our DFT code as a clamped film, with starts and steps from PET-MAD, 3 runs (96 atoms): 218 to 467 s each on 8 vCPUs (AMD EPYC, Intel Xeon).", "r²SCAN+rVV10 relaxations and responses to fields and strains, for 3 phases, in our DFT code (96 atoms): 8,961 s on 16 vCPUs (Intel Xeon).", "the phases relaxed again in r²SCAN, in our DFT code, with steps from PET-MAD (96 atoms): 889 s on 8 vCPUs (Intel Xeon).", "r²SCAN relaxations and responses to fields and strains, for 3 phases, in our DFT code (96 atoms): 1,924 s on 16 vCPUs (Intel Xeon).", "the phases relaxed again in PBEsol, in our DFT code, with steps from PET-MAD (96 atoms): 130 s on 8 vCPUs (AMD EPYC).", "PBEsol relaxations and responses to fields and strains, for 3 phases, in our DFT code (96 atoms): 1,194 s on 16 vCPUs (AMD EPYC).", "the phases relaxed again in LDA, in our DFT code, with steps from PET-MAD (96 atoms): 854 s on 8 vCPUs (Intel Xeon).", "LDA relaxations and responses to fields and strains, for 3 phases, in our DFT code (96 atoms): 1,076 s on 16 vCPUs (AMD EPYC).", "HSE06 single points in our DFT code, with a search for lower electronic states (96 atoms): 1,256 s on 16 vCPUs (Intel Xeon)."]}